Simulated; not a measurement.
{"formula": "Ca2Pt2Cd", "space_group": "Immm", "property": "surface energy and work function", "of": {"face": "(0 1 1)", "termination": "half a plane of Cd, with Pt at 1.33 Å beneath it as cut"}, "method": {"name": "r²SCAN on a slab", "program": "dft", "known_error": "In our r²SCAN tests, work functions were 0.2 eV too low on average and up to 0.7 (37 faces of 16 crystals), and five elements' mean surface energies within 21% of measurement; compounds' are untested."}, "notes": ["The surface stress is rough: in our test on one face of a metal, it went from 0.8 to 1.9 N/m with the mesh and the thickness.", "The cut leaves half of one plane on each side, and a face that ends in a whole plane can have very different values.", "The slab is bare and stoichiometric. A learned potential (PET-OMat) chose its cut and starting positions, from which r²SCAN relaxed it. A reconstruction may have been missed, and no other thickness was tried.", "The values leave out spin–orbit coupling."], "values": {"surface_energy_J_per_m2": 0.99, "work_function_eV": 3.58, "tensile_surface_stress_averaged_over_directions_N_per_m": 0.9, "outer_atoms_move_out_from_slab_middle_A": {"Cd": -0.01}}, "structure": {"cell": {"a": 4.442, "b": 5.88, "c": 8.524}, "sites": [["Ca", "4i", 0, 0, 0.2987], ["Pt", "4g", 0, 0.2745, 0], ["Cd", "2b", 0, 0.5, 0.5]], "relaxed_in": "r²SCAN", "starting_structure": "a calculated one from the Materials Project", "slab": {"atoms": 30, "thickness_A": 14.5, "surface_cell": {"a": 5.63, "b": 8.44, "gamma": 75.4}}}, "ground_state": {"method": "r²SCAN", "program": "dft", "energy_above_hull_meV_per_atom": 0, "magnetic_order": "none"}, "notes_on_the_results": {"notes": ["The cut breaks 17.4 Ca–Cd (3.38 to 3.40 Å), 8.7 Ca–Ca (3.78 Å), 8.7 Ca–Pt (3.01 Å), 8.7 Pt–Cd (2.75 Å) and 4.3 Pt–Pt (3.23 Å) bonds per nm², for the two new faces together.", "Another cut of this face gives 1.03 J/m², as the mean of its two sides."]}, "run_times": {"this_property": ["The learned potential PET-OMat, first guess at the structure, which DFT may not use (5 atoms): 10 s on 4 vCPUs (AMD EPYC).", "The learned potential PET-OMat, screening and relaxations of candidate slabs, 3 runs (at most 112 atoms): from 30 s (1 face) to 2.9 min (12 faces) on 16 vCPUs, summing to 3.9 min.", "r²SCAN relaxation in a fixed cell, 5 runs (cell with vacuum, 4 steps): from 27 s (20 atoms, 63 k-points) to 76 s (40 atoms, 28 k-points) on 16 vCPUs (AMD EPYC), summing to 4.0 min.", "r²SCAN single point, 8 runs: from 27 s (5 atoms, 2,366 k-points) to 1.9 min (40 atoms, 60 k-points, cell with vacuum) on 16 vCPUs (AMD EPYC), summing to 6.8 min.", "r²SCAN single point, 2 runs (5 atoms): 39 s (1,700 k-points) and 81 s (2,080 k-points) on 4 vCPUs (AMD EPYC).", "Together these used 4.1 vCPU-hours.", "These runs were for 5 cuts of its faces together."]}}